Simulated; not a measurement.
{"property": "binding energies and charge levels of a defect pair", "host": "SiGe, ordered as zinc blende (the real alloy is random)", "formula": "SiGe", "space_group": "F-43m", "defect": "P on a site of Ge next to P on a site of Si", "symbol": "P_Ge–P_Si", "method": "The defects' values and the gaps are calculated by DFT, and not measured. The main ones are the hybrid HSE06's, with r²SCAN's beside them where those were obtained. The program is the DFT code, a plane-wave PAW code, at 420 eV, with one mean-value k-point in each supercell. In every functional the cell is held at r²SCAN's lattice, and the host's sites and the distances between them are r²SCAN's. At each charge r²SCAN relaxed many starts in the small cell (sites, bonds made or broken, spins and random moves), and the best of those in the main cell. HSE06 then relaxed the best few at the charges that might be stable, with further starts where a carrier might settle on one atom. In the main cell the lowest states' energies add r²SCAN's change from that k-point to a 2×2×2 mesh. Charged cells have Kumagai and Oba's correction (Phys. Rev. B 89, 195205), by our own code, with the static permittivity. Band edges are the perfect crystal's in the same functional, a hybrid's from a coarse mesh plus r²SCAN's change to a fine one, and they aren't shifted to the measured gap. As a check of the size, r²SCAN's lowest structures were relaxed again in the large cell. There is no spin–orbit coupling, dispersion term or vibrational energy. Each run's spin is collinear and fixed. Open shells with no net spin were tried only on dangling bonds in a covalent crystal, or where some moments had turned over by themselves. Holes on separate anions were mostly tried only with parallel spins, so their net spin is undecided.", "known_error": "Against 60 measured levels of pairs, most of them in Si and none a deep one in an oxide, this method's HSE06 missed by 0.09 eV on average and by at most 0.42, so close levels or spins may be in the wrong order, and 14 of the 60 came out metastable or at or beyond a band's edge. Against 18 measured binding energies HSE06 missed by 0.21 eV on average and by at most 0.74, nearly always binding too strongly. Other functionals' values weren't checked against measurements. Levels in wide-gap oxides and nitrides are probably less sure, since they move with the share of exact exchange. The large cell moved about 95% of r²SCAN's levels and bindings by 0.09 eV or less, though it tends to move a layered host's further. Searching 61 defects again, with three times the random moves, found a lower state in HSE06 for 5 of them, by 0.2 to 0.5 eV, and at 7 of 183 stable charges.", "definitions": "The two parts are nearest neighbours of their kinds of site, and an interstitial lies beside its partner or on an atom beside it. A binding energy is the separate parts' energy less the pair's, so it's positive where they attract. At a fixed charge the parts share it in the cheapest way that their counted states allow, which may leave a hole (h⁺) or an electron (e⁻) to the crystal. At a given Fermi level each has its own stable charge, and electrons come and go at that level. A neutral defect is the lowest of its neutral state and its charged ones with their carriers given to the crystal, at the band's edge or self-trapped. Each charge has the lowest sites, shape and spin that were found for it, so a level may join states on unlike sites. Levels are thermodynamic. Stable charges, structures and unlabelled values are HSE06's. A level at or just beyond an edge is of a localised state, and may lie inside the real gap, above all where HSE06's is too narrow. Another functional's values are for the same charges, from its own valence band, and may lie outside its own gap. They're left out where no such state was obtained in it, or its lowest isn't counted. A state isn't counted if a carrier has over 30% of its weight spread on the far half of the atoms, so shallow, hydrogen-like levels are missing, and such a donor or acceptor shows as charged across the gap. Nor is one in which the host breaks down at an extreme charge, by joining its anions with more holes than the parts bring or by further atoms leaving their sites, though most that have a milder charge's shape do count, as do most pairs with v_O at +2. Such states weren't searched in full. A state's energy is its cell's less the perfect cell's, with its electrons exchanged at the valence band's top and no reservoir for its atoms. Its nearest atoms are in Å from its middle. An atom's moment is the spin in its share of the cell, which can be a neighbour's dangling bond's. A small v is a vacancy.", "notes_with_values_in_HSE06_unless_they_name_another_method": ["Some of these results are doubtful; see the notes after them."], "band_gap_eV": {"HSE06": 1.1, "r2SCAN": 0.77}, "binding_energies": {"at_fixed_charge": [{"reaction": "P_Ge(+1) + P_Si(+1) → P_Ge–P_Si(+2)", "binding_eV": {"HSE06": -0.8, "r2SCAN": -0.76, "r2SCAN_in_the_large_cell": -0.76}}, {"reaction": "P_Ge(+1) + P_Si(+1) + e⁻ → P_Ge–P_Si(+1)", "binding_eV": {"HSE06": -0.01}}, {"reaction": "P_Ge(+1) + P_Si(+1) + 2 e⁻ → P_Ge–P_Si(0)", "binding_eV": {"HSE06": 0.56}}], "by_fermi_level_in_HSE06": [{"fermi_level": "the valence band's top", "reaction": "P_Ge(+1) + P_Si(+1) → P_Ge–P_Si(+2)", "binding_eV": {"HSE06": -0.8}}, {"fermi_level": "mid-gap", "reaction": "P_Ge(+1) + P_Si(+1) + 2 e⁻ → P_Ge–P_Si(0)", "binding_eV": {"HSE06": -0.54}}, {"fermi_level": "the conduction band's bottom", "reaction": "P_Ge(+1) + P_Si(+1) + 2 e⁻ → P_Ge–P_Si(0)", "binding_eV": {"HSE06": 0.56}}], "between_neutral_defects_in_HSE06": {"binding_eV": {"HSE06": 0.56}, "with_their_carriers_in_the_crystal": ["P_Ge(+1)", "P_Si(+1)"]}, "further_apart_in_r2SCAN": {"charge": 2, "about": "Some pairings beyond nearest neighbours, on the nearest pair's kinds of site, each relaxed once at its spin, with no search. A negative energy means that it's bound more strongly.", "pairings": [{"sites_apart_Å": 4.6, "energy_above_the_nearest_pair_eV": {"r2SCAN": -0.55}}]}}, "stable_charges_in_HSE06": [2, 1, 0], "charge_transition_levels": [{"transition": "(+2/+1)", "above_valence_band_eV": {"HSE06": 0.31, "r2SCAN": 0.05, "r2SCAN_in_the_large_cell": 0.05}, "below_conduction_band_in_HSE06_eV": 0.78}, {"transition": "(+1/0)", "above_valence_band_eV": {"HSE06": 0.52, "r2SCAN": 0.35, "r2SCAN_in_the_large_cell": 0.33}, "below_conduction_band_in_HSE06_eV": 0.57}], "parts_alone": {"P_Ge": {"stable_charges_in_HSE06": [1], "charge_transition_levels": []}, "P_Si": {"stable_charges_in_HSE06": [1], "charge_transition_levels": []}}, "states": [{"method": "HSE06, with r²SCAN's change to the finer mesh in its energy", "charge": 2, "stable_for_fermi_levels_eV": [0.0, 0.31], "net_spin_μB": 0, "structure": "One P lies on a 4-fold site of Ge, with 1 P at 2.31 Å and 3 Si at 2.37 Å. One P lies on a 4-fold site of Si, with 1 P at 2.31 Å and 3 Ge at 2.44 Å. Those two atoms are 2.31 Å apart.", "energy_eV": {"HSE06": 3420.015}, "of_which_Kumagai_Oba_correction_eV": 0.344, "nearest_atoms": ["P 0.67 -0.67 0.67", "P -0.67 0.67 -0.67", "Si 2.04 -2.04 -0.69", "Si -0.69 -2.04 2.04", "Si 2.04 0.69 2.04", "Ge -2.09 2.09 0.71", "Ge -2.09 -0.71 -2.09", "Ge 0.71 2.09 -2.09"]}, {"method": "HSE06, with r²SCAN's change to the finer mesh in its energy", "charge": 1, "stable_for_fermi_levels_eV": [0.31, 0.52], "net_spin_μB": 1, "structure": "One P lies on a 4-fold site of Ge, with 3 Si at 2.30 to 2.31 Å and 1 P at 2.69 Å. One P lies on a 4-fold site of Si, with 3 Ge at 2.37 to 2.38 Å and 1 P at 2.69 Å. Those two atoms are 2.69 Å apart. Its largest moments, in μB, are 0.31 on P and 0.30 on P.", "energy_eV": {"HSE06": 3420.325}, "of_which_Kumagai_Oba_correction_eV": 0.08, "nearest_atoms": ["P -0.77 0.77 0.78", "P 0.77 -0.77 -0.78", "Si 0.62 2.07 2.07", "Si -2.07 -0.62 2.07", "Si -2.06 2.06 -0.62", "Ge 2.13 0.64 -2.13", "Ge -0.64 -2.13 -2.13", "Ge 2.12 -2.12 0.64"]}, {"method": "HSE06, with r²SCAN's change to the finer mesh in its energy", "charge": 0, "stable_for_fermi_levels_eV": [0.52, 1.1], "net_spin_μB": 0, "structure": "One P lies 0.36 Å from a 4-fold site of Ge, with 3 Si at 2.24 to 2.25 Å. One P lies on a 4-fold site of Si, with 3 Ge at 2.33 to 2.34 Å and 1 P at 2.95 Å. Those two atoms are 2.95 Å apart.", "energy_eV": {"HSE06": 3420.847}, "of_which_Kumagai_Oba_correction_eV": 0, "nearest_atoms": ["P -0.84 0.84 0.87", "P 0.84 -0.84 -0.87", "Si 0.61 2.06 2.07", "Si -2.06 -0.61 2.07", "Si -2.05 2.05 -0.60", "Ge 2.18 0.54 -2.18", "Ge -0.54 -2.18 -2.18", "Ge 2.16 -2.16 0.54"], "next_state_found": {"method": "HSE06, with r²SCAN's change to the finer mesh in its energy", "higher_by_eV": {"HSE06": 0.04}, "net_spin_μB": 0, "structure": "One P lies between the sites, with 3 Ge at 2.33 Å. One P lies on a 4-fold site of Ge, with 3 Si at 2.29 to 2.30 Å. A 4-fold site of Si is empty, 1.12 Å from the P and 2.40 Å from the P. Those two atoms are 3.52 Å apart."}}], "search": {"charges_tried": [-2, -1, 0, 1, 2, 3, 4], "r2SCAN_relaxations_in_the_small_cell": 283, "r2SCAN_relaxations_in_the_main_cell": 29, "HSE06_relaxations": 8}, "host_crystal": {"lattice": "relaxed in r²SCAN", "primitive_cell_Å": ["2.7725 -2.7725 0.0000", "-2.7725 0.0000 -2.7724", "2.7725 2.7725 0.0000"], "atoms_Å": ["Ge 2.7725 2.7725 0.0000", "Si 1.3863 -1.3863 -1.3862"], "static_permittivity_in_r2SCAN_xx_yy_zz": [13.0, 13.0, 13.0], "supercells": {"small": {"atoms": 64, "nearest_image_Å": 11.1}, "main": {"atoms": 216, "nearest_image_Å": 16.6, "matrix": [[3, 6, 3], [3, 0, 3], [3, 0, -3]], "k_point": [0.23, -0.23, -0.25]}, "large": {"atoms": 512, "nearest_image_Å": 22.2}}}, "notes_on_the_results": {"notes_with_values_in_HSE06_unless_they_name_another_method": ["P_Ge–P_Si(+2) is metastable: in r²SCAN the same atoms are 0.59 eV lower as another defect, which isn't counted and wasn't itself searched. There: One Ge lies on a 4-fold site of Si, with 2 P at 2.44 Å and 2 Ge at 2.47 Å. One P lies on a 4-fold site of Ge, with 3 Si at 2.35 to 2.37 Å and 1 Ge at 2.44 Å. One P lies on a 4-fold site of Ge, with 3 Si at 2.35 to 2.37 Å and 1 Ge at 2.44 Å.", "In r²SCAN, at some Fermi levels, the atoms of P_Ge–P_Si are lower as another defect of charge +2, which isn't counted. There: One Ge lies on a 4-fold site of Si, with 2 P at 2.44 Å and 2 Ge at 2.47 Å. One P lies on a 4-fold site of Ge, with 3 Si at 2.35 to 2.37 Å and 1 Ge at 2.44 Å. One P lies on a 4-fold site of Ge, with 3 Si at 2.35 to 2.37 Å and 1 Ge at 2.44 Å.", "P_Si(+1) is metastable: in r²SCAN the same atoms are 0.15 eV lower as another defect, which isn't counted and wasn't itself searched. There: One P lies on a 4-fold site of Ge, with 3 Si at 2.35 Å and 1 Ge at 2.43 Å. One Ge lies on a 4-fold site of Si, with 1 P at 2.43 Å and 3 Ge at 2.45 to 2.46 Å. Those two atoms are 2.43 Å apart."]}, "run_times": ["search of many r²SCAN relaxations, four at a time, in the small cell, 11 runs (64 atoms): 420 to 1,798 s each on 16 vCPUs (AMD EPYC, Intel Xeon).", "r²SCAN relaxation, in the main cell, 31 runs: 5 to 15 s each on one H100.", "HSE06 band edges, in the primitive cell (2 atoms): 12 s on 32 vCPUs (AMD EPYC).", "r²SCAN band edges, in the primitive cell, 2 runs (2 atoms): 7 to 19 s each on 32 vCPUs (AMD EPYC).", "HSE06 relaxation, in the main cell, 9 runs: 10 to 38 s each on one H100.", "r²SCAN single point, in the main cell on 2×2×2 k-points, 15 runs: 7 to 13 s each on one H100.", "r²SCAN single point, in the main cell, 4 runs: 4 to 6 s each on one H100.", "r²SCAN relaxation, in the large cell, 4 runs: 13 to 28 s each on one H100."]}